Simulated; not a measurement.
{"what": "The passage of one H₂S molecule from the gas through graphene with a 16-atom hole (four rings, fused as in pyrene) whose 10 rim atoms each carry one F.", "series": ["Gases through graphene with a 16-atom hole (four rings, fused as in pyrene) whose 10 rim atoms each carry one F (the gas changes)", "H₂S through openings in graphene (the opening changes)"], "method": "Plane-wave PAW DFT in VASP 6.6.1, with Gaussian smearing of 0.05 eV, and a correction of the energy for the cell's dipole. Structures, and every value that names no other method, are from r²SCAN+rVV10 on a shifted 2×2 k-mesh, at its own lattice constant. Structures, paths and vibrations are on quicker settings (450 eV, coarser grids and softer datasets), and the values under energies are single points at 500 eV. At each minimum and top the next lower total moment was tried too. So was the next higher, if the free guest and the empty sheet have that much, if moments were opposed, or if the gap for turning a spin was under 1.2 eV. Where a low-lying state had two or more unpaired electrons on separate atoms, one start with those opposed was tried as well. The values of HSE06+D3(BJ), rev-vdW-DF2, RPBE+D3(0) are single points at those structures, from r²SCAN+rVV10's lowest spin state and any of another total within 0.4 eV, and not their own minima or saddles. D3 is added by the library dftd3, with no three-body term. Each value under energies includes the change that r²SCAN+rVV10 gave on a shifted 4×4 k-mesh. The periodic cell is neutral, with one guest, and the sheet free-standing, with no substrate or field. Spin is collinear, with no spin–orbit coupling. Energies are static, with no zero-point or thermal terms, except where they say so.", "search": "The learned potential PET-MAD-S 1.6 proposed the structures. It relaxed the gas from 36 random places and turns within the sheet, each at a fixed height and within 3.1 Å of the defect's middle, and from ten above it. From 2 of the lowest of those in which the gas and the sheet stayed whole, it pulled the gas out to both sides, which gave 2 whole ways through. r²SCAN+rVV10 followed the lowest from end to end, by our own optimiser: each image was relaxed across the path, with a spring to its proposed place, and the saddles of any highest humps were then converged with no spring. A saddle's order was tested only in the gas's own vibrations. Minima were relaxed in r²SCAN+rVV10 with every atom free and the cell fixed. No way was tried on which the gas comes out in pieces or changes atoms with the sheet, and reactions weren't searched for, so a lower route or minimum may exist.", "lab_check": "This kind missed four of its five marks against measurements, in r²SCAN+rVV10, one of them only for want of two rates. The barriers out of bilayer silica's cage for Ar, Kr and Xe are 1% under, 11% over and 22% over those that we infer from release temperatures on Ru (Zhong et al., Adv. Funct. Mater. 29, 1806583), so their rise from Ar to Xe is 57% too steep. Ten wells on graphene are 19% deeper in all than values scaled from graphite's, and neon's twice as deep. Three wells' heights are within 4%. Of twelve measured limits on rates through perfect sheets, ten are met, and for two we have no rate. We found no measured barrier for a known vacancy, boundary or hole, so those are unchecked.", "known_errors": "The search can miss a lower path or minimum. Eight random cases were searched again, harder and from another seed: seven gave the same within 2 meV, and one a top 16% higher. In cells 1.8 times as large, three cases on graphene and h-BN had tops and wells within 7%. The other functionals are at the main one's lattice constant, so part of their spread is strain. In graphene and h-BN, RPBE gains about 0.8 eV for each Å by which the sheet's bonds lengthen in all, which can be most of a low barrier, and rev-vdW-DF2 a third of that. On the chalcogenides that turns the relaxations' noise into up to 0.01 eV, or all of helium's well. ", "definitions": "Energies count from the free, relaxed gas and the empty sheet, unless they say otherwise. The path runs from above the sheet to below it. A height is that of the gas's centre of mass over the sheet's middle plane, as that lies about the opening. A well is a minimum in which the gas is whole, and none of its atoms lies within 1.2 times their covalent radii's sum of one of the sheet's. A minimum that fails that test counts as bonded, but for a noble gas's. The energy that is simply called the well's is that of the lowest before the path's first hump, or where the faces are alike, of any deeper one after its last, whose mirror image would come first. One within the opening is any between the first and last humps, and can lie outside the sheet. The contacts are the shortest, and the tightest for the atoms' covalent radii, and needn't be whole shells. An element's widening is the mean move, away from the gas and within the sheet's plane, of its atom that is nearest to the gas and any up to 0.3 Å further. A tilt is the angle of the line from its S to the mean of its H from the upward normal.", "empty_sheet": {"cell": "C112F10", "lattice_constant_A": 2.456, "faces_are_alike": true, "widest_straight_channel_radius_to_the_nuclei_A": 2.82, "buckling_A": 1.07, "cell_moment_muB": {"HSE06+D3(BJ)": 0.95, "rev-vdW-DF2": 0.0, "RPBE+D3(0)": 0.02}, "about_the_moments": "On so coarse a k-mesh a hybrid can give a sheet with little or no gap a false moment.", "about": "This is the lowest form that was found from starts near the plain cut. One whose atoms have hopped to other sites could be lower.", "largest_move_as_the_opening_relaxed_A": 1.67}, "free_gas": {"bonds_A": ["S–H 1.340", "S–H 1.340"], "moment_muB": 0}, "outcome": "In r²SCAN+rVV10 the top lies under the free gas, so it's a barrier only to a molecule that has settled in a well.", "energies": {"top_over_the_free_gas_eV": {"r²SCAN+rVV10": -0.027, "rev-vdW-DF2": 0.029, "RPBE+D3(0)": 0.08}, "well_over_the_free_gas_eV": {"r²SCAN+rVV10": -0.256, "HSE06+D3(BJ)": -0.219, "rev-vdW-DF2": -0.216, "RPBE+D3(0)": -0.185}, "well_before_the_top_over_the_free_gas_eV": {"r²SCAN+rVV10": -0.221, "HSE06+D3(BJ)": -0.198, "rev-vdW-DF2": -0.187, "RPBE+D3(0)": -0.163}, "top_over_the_well_eV": {"r²SCAN+rVV10": 0.229, "HSE06+D3(BJ)": 0.282, "rev-vdW-DF2": 0.245, "RPBE+D3(0)": 0.265}}, "the_gas's_vibrations_per_cm": {"about": "Harmonic, with the sheet held still, and negative where imaginary. Those under about 100 are within the noise.", "free": [1201, 2704, 2717], "at_the_top": [-21, 119, 177, 214, 263, 1210, 2739, 2827], "along_the_path": -92}, "what_zero_point_energy_would_add_to_the_top_eV": 0.061, "well_before_the_top": {"height_A": 2.54, "from_the_axis_A": 2.36, "tilt_degrees": 122, "own_bonds_A": ["S–H 1.340", "S–H 1.340"], "closest_contacts_A": ["S to F 3.11", "H to F 2.56", "S to F 3.42", "S to C 3.65", "H to F 2.72"], "bader_charge_e": 0.02, "largest_move_of_a_sheet_atom_A": 0.04, "cell_moment_muB": {"HSE06+D3(BJ)": 0.86, "rev-vdW-DF2": 0.0, "RPBE+D3(0)": 0.0}, "about_the_moments": "On so coarse a k-mesh a hybrid can give a sheet with little or no gap a false moment."}, "well_after_the_top": {"height_A": -1.74, "from_the_axis_A": 1.02, "tilt_degrees": 39, "own_bonds_A": ["S–H 1.341", "S–H 1.339"], "closest_contacts_A": ["S to F 3.03", "H to F 2.66", "S to F 3.40", "S to F 3.40", "H to F 2.67"], "bader_charge_e": 0.03, "largest_move_of_a_sheet_atom_A": 0.01, "cell_moment_muB": {"HSE06+D3(BJ)": 0.95, "rev-vdW-DF2": 0.0, "RPBE+D3(0)": 0.0}, "about_the_moments": "On so coarse a k-mesh a hybrid can give a sheet with little or no gap a false moment."}, "top_of_the_path": {"height_A": 0.06, "from_the_axis_A": 0.16, "tilt_degrees": 114, "own_bonds_A": ["S–H 1.337", "S–H 1.328"], "closest_contacts_A": ["H to F 2.00", "H to F 2.09", "S to F 2.84", "S to F 2.92", "H to F 2.29", "H to F 2.34"], "bader_charge_e": 0.03, "widening_A": {"F": 0.04}, "largest_move_of_a_sheet_atom_A": 0.14, "cell_moment_muB": {"r²SCAN+rVV10": 0.01, "HSE06+D3(BJ)": 0.04, "rev-vdW-DF2": 0.0, "RPBE+D3(0)": 0.0}, "energy_of_deforming_the_sheet_alone_eV": 0.05}, "path": {"about": "In r²SCAN+rVV10 on the quicker settings and the coarser mesh, with the smearing's entropy. Here energies count from the first image, in which the gas is already near the sheet, at about -0.09 eV from the free gas. The images include the saddles that were climbed. The others are only roughly relaxed, on springs, and can lie a few per cent over those. Of two humps that mirror each other only one was climbed.", "saddles": [{"height_A": 0.06, "eV": 0.01}]}, "structures": {"about": "Cartesian positions in Å, from r²SCAN+rVV10, of the guest and then of 30 of the sheet's atoms about its way.", "cell": [[19.648, 0.0, 0.0], [-9.824, 17.016, 0.0], [0.0, 0.0, 14.0]], "empty": ["C -3.05 4.62 0.23", "C -1.84 4.01 0.53", "C 1.84 -4.02 -0.53", "C -0.60 4.66 0.37", "C 0.64 4.01 0.43", "C 4.38 -2.53 0.04", "C 4.40 0.42 -0.53", "C 3.15 2.56 -0.45", "C 4.34 1.81 -0.38", "C 1.83 4.61 0.08", "C 3.08 3.89 -0.09", "C -5.53 0.34 0.24", "C -4.40 -0.41 0.53", "C -3.08 -3.89 0.08", "C -1.83 -4.61 -0.08", "C -4.34 -1.81 0.37", "C -3.15 -2.56 0.44", "C -4.38 2.53 -0.05", "C -0.64 -4.01 -0.44", "C 0.60 -4.66 -0.37", "F -0.66 -2.74 -0.89", "F -2.04 -1.94 0.89", "F -3.31 0.21 1.01", "F -3.34 1.93 -0.65", "F -1.84 2.76 1.00", "F 0.66 2.74 0.88", "F 2.05 1.94 -0.90", "F 3.31 -0.21 -1.01", "F 3.34 -1.93 0.64", "F 1.84 -2.76 -1.01"], "well_before_the_top": ["S 0.54 -2.31 2.57", "H 0.60 -1.61 1.43", "H 1.87 -2.26 2.73", "C -3.05 4.62 0.24", "C -1.84 4.01 0.53", "C 1.84 -4.01 -0.52", "C -0.60 4.66 0.37", "C 0.64 4.01 0.44", "C 4.39 -2.53 0.05", "C 4.40 0.41 -0.53", "C 3.15 2.56 -0.44", "C 4.34 1.81 -0.37", "C 1.83 4.61 0.08", "C 3.08 3.89 -0.08", "C -5.53 0.34 0.23", "C -4.40 -0.41 0.53", "C -3.08 -3.89 0.08", "C -1.83 -4.61 -0.08", "C -4.34 -1.81 0.37", "C -3.15 -2.56 0.44", "C -4.38 2.53 -0.05", "C -0.64 -4.01 -0.44", "C 0.60 -4.66 -0.37", "F -0.66 -2.74 -0.87", "F -2.05 -1.93 0.89", "F -3.31 0.21 1.01", "F -3.34 1.93 -0.65", "F -1.84 2.76 1.01", "F 0.66 2.74 0.89", "F 2.04 1.94 -0.88", "F 3.30 -0.21 -1.00", "F 3.35 -1.92 0.66", "F 1.83 -2.75 -0.98"], "well_after_the_top": ["S -0.91 0.53 -1.79", "H 0.26 -0.11 -1.68", "H -1.01 0.68 -0.47", "C -3.06 4.62 0.23", "C -1.84 4.01 0.52", "C 1.84 -4.02 -0.53", "C -0.60 4.66 0.36", "C 0.64 4.00 0.42", "C 4.38 -2.53 0.04", "C 4.40 0.42 -0.53", "C 3.15 2.56 -0.45", "C 4.34 1.81 -0.38", "C 1.83 4.61 0.07", "C 3.08 3.89 -0.09", "C -5.53 0.34 0.24", "C -4.39 -0.41 0.53", "C -3.08 -3.89 0.08", "C -1.83 -4.61 -0.08", "C -4.34 -1.81 0.37", "C -3.15 -2.56 0.43", "C -4.39 2.53 -0.04", "C -0.64 -4.01 -0.44", "C 0.60 -4.66 -0.37", "F -0.66 -2.74 -0.89", "F -2.04 -1.94 0.89", "F -3.31 0.21 1.01", "F -3.35 1.93 -0.65", "F -1.83 2.76 1.00", "F 0.66 2.74 0.87", "F 2.05 1.94 -0.90", "F 3.31 -0.21 -1.02", "F 3.33 -1.93 0.64", "F 1.84 -2.76 -1.02"], "top_of_the_path": ["S -0.19 -0.06 0.08", "H 0.66 -0.92 -0.48", "H 0.65 0.95 -0.10", "C -3.04 4.62 0.28", "C -1.82 4.02 0.57", "C 1.83 -4.03 -0.59", "C -0.59 4.67 0.38", "C 0.66 4.03 0.44", "C 4.37 -2.52 -0.05", "C 4.40 0.43 -0.61", "C 3.17 2.59 -0.50", "C 4.35 1.83 -0.43", "C 1.84 4.63 0.05", "C 3.09 3.91 -0.11", "C -5.53 0.33 0.30", "C -4.40 -0.43 0.61", "C -3.09 -3.91 0.11", "C -1.84 -4.63 -0.05", "C -4.35 -1.82 0.43", "C -3.16 -2.58 0.50", "C -4.37 2.52 0.04", "C -0.66 -4.02 -0.43", "C 0.59 -4.67 -0.38", "F -0.70 -2.77 -0.90", "F -2.06 -2.00 1.00", "F -3.33 0.18 1.13", "F -3.32 1.90 -0.54", "F -1.80 2.78 1.07", "F 0.71 2.77 0.92", "F 2.06 2.01 -1.02", "F 3.31 -0.17 -1.12", "F 3.31 -1.91 0.52", "F 1.81 -2.80 -1.12"]}, "run_times": ["r²SCAN+rVV10 relaxations of the perfect sheet's unit in VASP, at eight lattice constants (2 atoms): 292 s on 8 vCPUs (AMD EPYC).", "starting structures, relaxed by the learned potential PET-MAD-S 1.6, 2 runs (122 atoms): 149 to 703 s each on 4 vCPUs (AMD EPYC).", "r²SCAN+rVV10 relaxation in VASP, with any trials of other spin states, 11 runs (122 to 125 atoms): 3,727 to 25,558 s each on 16 vCPUs (AMD EPYC, Intel Xeon).", "r²SCAN+rVV10 relaxation in VASP, with any trials of other spin states (3 atoms): 152 s on 8 vCPUs (AMD EPYC).", "a search for resting places and paths, by the learned potential PET-MAD-S 1.6 (125 atoms): 826 s on 8 vCPUs (Intel Xeon).", "r²SCAN+rVV10 relaxation of one image across its path, in VASP, 52 runs (125 atoms): 1,077 to 7,356 s each on 16 vCPUs (AMD EPYC, Intel Xeon).", "r²SCAN+rVV10 search for a saddle in VASP, which didn't settle (125 atoms): 25,965 s on 16 vCPUs (AMD EPYC).", "r²SCAN+rVV10 search for a saddle in VASP, with the guest's vibrations and any trials of other spin states there (125 atoms): 28,690 s on 16 vCPUs (AMD EPYC).", "single points in VASP, with any trials of other spin states, by r²SCAN+rVV10, rev-vdW-DF2, RPBE+D3(0), 4 runs (122 to 125 atoms): 31,069 to 39,575 s each on 16 vCPUs (AMD EPYC).", "single points in VASP, with any trials of other spin states, by r²SCAN+rVV10, HSE06+D3(BJ), 4 runs (122 to 125 atoms): 22,948 to 32,765 s each on 32 vCPUs (AMD EPYC, Intel Xeon).", "single points in VASP, with any trials of other spin states, by r²SCAN+rVV10 (122 atoms): 14,539 s on 16 vCPUs (AMD EPYC).", "the guest's vibrations by finite differences, in r²SCAN+rVV10, in VASP (3 atoms): 660 s on 8 vCPUs (AMD EPYC).", "single points in VASP, with any trials of other spin states, by r²SCAN+rVV10, rev-vdW-DF2, RPBE+D3(0) (3 atoms): 295 s on 8 vCPUs (Intel Xeon).", "single points in VASP, with any trials of other spin states, by r²SCAN+rVV10, HSE06+D3(BJ) (3 atoms): 263 s on 8 vCPUs (AMD EPYC).", "single points in VASP, with any trials of other spin states, by r²SCAN+rVV10 (3 atoms): 59 s on 8 vCPUs (AMD EPYC)."]}